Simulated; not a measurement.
{"material": "amorphous SiO₂/largely crystalline HfO₂ with an oxide layer of 50% B and 50% Zr", "family": "dipole layers between amorphous silica and largely crystalline hafnia", "design": {"dopant": "B", "codopant": "Zr", "share": 50}, "added_cations_1e14_per_cm2": {"B": 3.63, "Zr": 3.63}, "method": "Learned potentials made this structure. NEP89 quenched the two films, and PET-MAD relaxed them, and then, with every mass set to 25 u, melted the middle of the stack at 5000 K, held it at 3200 K for 4.5 ps, cooled it to 1400 K in 9 ps and then to 100 K, and relaxed it. r²SCAN at 500 eV (PAW, Γ point, dipole correction) then relaxed it for up to 12 steps, towards 0.12 eV/Å. Atoms tagged 0 stayed where the potentials put them, and those tagged 2 moved as one body. The undoped stacks' and crystalline oxides' values were calculated beforehand in the DFT code, with the same PAW files. A threshold shift is the vacuum step of a blank, which is the same stack with a layer of HfO₂, less this stack's.", "check_against_measurements": "This method missed its check: for six elements, differences between mean shifts were 0.32 V off, where 0.25 was allowed and predicting no change gives 0.44. That supports a large change's direction, and not its size. The other quantities are unchecked. No measured shift was compared for B. No measured shift was compared for Zr.", "limits": "There is no silicon channel, gate metal or fixed charge, and the layer was put at the interface by hand. The potentials have no explicit long-range electrostatics. PET-MAD's energies favour large dipoles more than r²SCAN's do, so it probably exaggerates differences between layers. The slab's free faces can set its gap. The melt's height is fixed by an assumed volume for each oxide, which the added thickness mostly repeats.", "note": "This is one small glass. Its step scatters from glass to glass by 0.6 to 1.2 V, depending on the layer, so only the mean of many is a prediction. A state's shares are as the DFT code divides it among the atoms, and another division would give other shares.", "zero_of_the_shifts": "The blank only adds HfO₂ to HfO₂, which should shift nothing, yet its vacuum step lies 0.26 ± 0.05 V from that of the stack with no layer, for an unknown cause. So the zero of these shifts is unsure by about that much, and those from the blank were mostly more negative than the measured ones. This layer's mean shift is negative from the blank and positive from the stack with no layer, so the calculation doesn't show which way it moves a threshold.", "threshold_shift_of_all_cells_V": {"mean": -0.126, "standard_error": 0.064, "cells": 127, "mean_from_the_stack_with_no_layer": 0.138}, "r2SCAN": {"vacuum_step_hafnia_less_silica_eV": -1.19, "slab_gap_eV": 3.929, "highest_filled_state_shares": {"Si": 0.0, "O": 0.95, "Hf": 0.05, "Zr": 0.0, "B": 0.0}, "lowest_empty_state_shares": {"Si": 0.01, "O": 0.29, "Hf": 0.07, "Zr": 0.62, "B": 0.01}, "threshold_shift_V": -1.212, "largest_force_left_eV_per_angstrom": 0.113, "dopants": {"B": {"effective_coordination_number": 2.96, "oxygen_bond_angstrom": 1.376, "share_of_its_oxygens_on_Si": 0.17, "share_of_its_oxygens_on_Hf": 0.83}, "Zr": {"effective_coordination_number": 4.45, "oxygen_bond_angstrom": 2.035, "share_of_its_oxygens_on_Si": 0.5, "share_of_its_oxygens_on_Hf": 0.5}}, "Si_O_Si_bridges": 40, "oxygens_on_one_Si": 16, "O_O_bonds": 0}, "structure_from_the_learned_potentials": {"cell_angstrom": [10.5, 10.5, 29.0], "elements": "Si O O O O O Si Si Si O O Si O O O O Si O Si O O Si Si O O O Si O O Si O O Si Si O Si O Si O O Si Si Si O O O O O Si O O O O O O O O O Si O O O Si O Si O Si O O O Si O Hf Hf Hf O O O O O O O O O O O O Hf Hf Hf O O Hf Hf Hf O Hf Hf O Hf Hf O O O O O Hf O O O Hf Hf O Hf O O O Hf O Hf O O O O O O O O Hf O O O O O O Hf Hf Hf O Hf O O O O Zr B O O O O O B O O O O B O O Zr O O Zr O B Zr", "tags": "1110001011101001010110000001010001111000110010010101001010110110100101012222112221122111111211222121212111221111211122122111122222122121222111221111111111111111111111", "positions_angstrom": [[9.331, 6.083, 11.288], [8.982, 5.184, 9.989], [3.697, 7.374, 10.091], [1.648, 9.165, 5.739], [3.771, 7.743, 5.361], [7.476, 1.032, 6.002], [1.151, 2.757, 13.572], [8.667, 5.42, 8.415], [6.856, 2.1, 11.933], [0.543, 1.341, 12.891], [4.433, 4.2, 11.106], [5.131, 8.196, 6.148], [1.492, 9.068, 15.213], [7.151, 5.95, 8.295], [3.136, 3.356, 7.304], [7.194, 8.87, 12.803], [9.757, 3.975, 6.393], [1.472, 3.906, 12.463], [4.71, 3.02, 7.276], [3.525, 1.794, 10.93], [2.49, 3.892, 9.56], [0.182, 9.459, 6.355], [2.316, 7.725, 6.057], [6.136, 0.165, 8.024], [9.752, 8.157, 6.017], [8.655, 4.036, 7.581], [6.038, 0.501, 6.464], [4.408, 8.448, 12.371], [9.465, 2.635, 5.587], [1.416, 5.528, 12.525], [4.958, 1.707, 6.338], [1.26, 6.576, 5.638], [10.224, 6.617, 6.202], [4.054, 7.058, 11.634], [1.822, 9.94, 11.564], [3.896, 3.103, 10.049], [9.846, 4.498, 19.3], [5.891, 5.716, 7.306], [1.317, 1.88, 8.606], [0.708, 3.971, 7.11], [6.312, 0.117, 9.676], [5.303, 4.563, 12.411], [0.189, 0.71, 8.764], [9.818, 6.382, 7.774], [8.298, 1.73, 12.525], [0.458, 9.828, 7.931], [9.933, 0.17, 5.639], [6.642, 1.559, 10.446], [9.016, 1.282, 6.355], [10.372, 3.163, 14.455], [6.062, 6.858, 6.132], [10.373, 0.631, 10.316], [9.345, 1.273, 7.976], [4.539, 5.926, 8.198], [5.405, 6.217, 12.197], [2.402, 7.455, 7.667], [8.693, 7.537, 11.05], [9.585, 5.311, 5.464], [0.376, 0.117, 11.755], [2.839, 6.244, 12.325], [4.741, 8.423, 7.719], [6.66, 3.696, 12.18], [10.457, 9.227, 15.858], [5.104, 2.772, 8.82], [8.243, 9.005, 11.565], [5.697, 9.625, 5.642], [1.774, 3.389, 8.175], [0.451, 6.16, 11.408], [5.662, 4.224, 6.706], [9.702, 0.085, 15.393], [3.788, 7.325, 8.474], [7.58, 9.71, 10.246], [4.37, 4.5, 23.199], [7.87, 9.752, 23.218], [6.12, 1.835, 22.103], [7.87, 0.72, 21.825], [8.166, 7.639, 17.923], [3.38, 7.89, 14.811], [6.122, 8.458, 23.587], [4.371, 3.247, 21.614], [7.874, 8.501, 21.632], [7.35, 5.23, 18.917], [5.676, 1.381, 12.943], [6.118, 5.647, 23.632], [6.117, 0.401, 23.639], [4.298, 3.126, 17.385], [6.291, 7.097, 19.933], [6.043, 0.232, 16.682], [4.276, 9.281, 19.358], [9.474, 6.243, 18.281], [4.945, 5.285, 19.1], [4.37, 0.719, 21.817], [1.744, 6.874, 15.588], [0.934, 3.129, 19.455], [4.37, 9.754, 23.214], [0.87, 0.721, 21.818], [0.87, 4.501, 23.205], [7.985, 3.383, 19.505], [4.372, 8.499, 21.631], [3.833, 3.521, 15.512], [7.868, 4.499, 23.203], [0.899, 5.916, 14.06], [2.62, 0.404, 23.635], [7.113, 1.025, 14.867], [3.277, 10.183, 13.927], [2.958, 5.416, 16.267], [2.622, 7.09, 22.112], [9.616, 3.208, 23.578], [6.158, 2.534, 19.794], [0.612, 2.009, 17.875], [3.116, 6.2, 18.394], [0.898, 8.651, 19.48], [9.623, 8.46, 23.588], [8.988, 1.719, 14.343], [2.445, 4.417, 19.102], [2.36, 9.871, 19.568], [7.871, 5.975, 21.819], [9.619, 1.838, 22.107], [0.19, 9.468, 17.459], [9.622, 7.091, 22.113], [2.622, 5.648, 23.632], [2.396, 2.595, 14.57], [8.338, 2.808, 17.49], [9.734, 7.267, 19.988], [2.677, 2.08, 20.001], [2.621, 3.208, 23.57], [0.865, 3.248, 21.621], [9.621, 0.403, 23.639], [2.62, 1.837, 22.101], [7.87, 3.248, 21.618], [7.72, 10.495, 17.787], [9.62, 5.648, 23.633], [0.872, 5.972, 21.818], [1.064, 6.849, 17.651], [0.87, 8.498, 21.631], [7.804, 8.818, 19.497], [0.87, 9.754, 23.214], [6.121, 7.09, 22.111], [6.119, 3.206, 23.572], [4.24, 3.193, 19.338], [2.407, 7.208, 19.973], [9.497, 1.998, 19.921], [4.371, 5.973, 21.814], [2.62, 8.46, 23.585], [9.625, 0.72, 18.152], [5.91, 1.412, 14.324], [9.119, 4.98, 16.615], [9.637, 9.865, 19.679], [5.847, 9.183, 15.518], [7.096, 6.594, 14.688], [8.072, 3.526, 15.187], [2.81, 9.149, 14.596], [5.004, 1.712, 15.286], [9.979, 7.667, 15.497], [4.952, 10.078, 10.343], [4.742, 4.307, 13.905], [6.19, 5.9, 19.292], [8.862, 5.5, 12.726], [6.148, 9.731, 19.879], [5.849, 8.015, 13.972], [4.144, 7.831, 18.018], [9.616, 9.685, 12.214], [3.718, 0.011, 11.859], [4.602, 0.151, 17.928], [8.492, 3.724, 16.468], [8.842, 5.844, 14.658]]}, "structure_after_r2SCAN": {"cell_angstrom": [10.5, 10.5, 29.0], "elements": "Si O O O O O Si Si Si O O Si O O O O Si O Si O O Si Si O O O Si O O Si O O Si Si O Si O Si O O Si Si Si O O O O O Si O O O O O O O O O Si O O O Si O Si O Si O O O Si O Hf Hf Hf O O O O O O O O O O O O Hf Hf Hf O O Hf Hf Hf O Hf Hf O Hf Hf O O O O O Hf O O O Hf Hf O Hf O O O Hf O Hf O O O O O O O O Hf O O O O O O Hf Hf Hf O Hf O O O O Zr B O O O O O B O O O O B O O Zr O O Zr O B Zr", "tags": "1110001011101001010110000001010001111000110010010101001010110110100101012222112221122111111211222121212111221111211122122111122222122121222111221111111111111111111111", "positions_angstrom": [[9.515, 6.195, 11.148], [9.041, 5.208, 9.964], [3.662, 7.457, 10.064], [1.648, 9.165, 5.739], [3.771, 7.743, 5.361], [7.476, 1.032, 6.002], [1.444, 2.767, 13.43], [8.667, 5.42, 8.415], [7.194, 2.303, 11.597], [0.759, 1.368, 12.765], [4.466, 4.168, 11.069], [5.131, 8.196, 6.148], [1.679, 9.045, 14.708], [7.151, 5.95, 8.295], [3.136, 3.356, 7.304], [7.336, 8.855, 12.665], [9.757, 3.975, 6.393], [1.575, 3.919, 12.291], [4.71, 3.02, 7.276], [3.5, 1.788, 10.86], [2.49, 3.916, 9.546], [0.182, 9.459, 6.355], [2.316, 7.725, 6.057], [6.136, 0.165, 8.024], [9.752, 8.157, 6.017], [8.655, 4.036, 7.581], [6.038, 0.501, 6.464], [4.507, 8.486, 12.296], [9.465, 2.635, 5.587], [1.56, 5.532, 12.368], [4.958, 1.707, 6.338], [1.26, 6.576, 5.638], [10.224, 6.617, 6.202], [4.171, 7.109, 11.55], [1.954, 9.866, 11.54], [3.892, 3.109, 10.014], [10.159, 4.481, 18.866], [5.891, 5.716, 7.306], [1.317, 1.88, 8.606], [0.708, 3.971, 7.11], [6.503, 0.179, 9.619], [5.575, 4.664, 12.11], [0.189, 0.71, 8.764], [9.818, 6.382, 7.774], [8.653, 2.025, 12.189], [0.458, 9.828, 7.931], [9.933, 0.17, 5.639], [6.954, 1.663, 10.156], [9.016, 1.282, 6.355], [10.786, 3.071, 14.48], [6.062, 6.858, 6.132], [10.451, 0.569, 10.308], [9.345, 1.273, 7.976], [4.539, 5.926, 8.198], [5.571, 6.29, 11.841], [2.402, 7.455, 7.667], [9.001, 7.686, 10.86], [9.585, 5.311, 5.464], [0.536, 0.09, 11.716], [3.006, 6.263, 12.317], [4.741, 8.423, 7.719], [6.93, 3.9, 11.67], [10.718, 9.283, 15.474], [5.104, 2.772, 8.82], [8.413, 9.06, 11.481], [5.697, 9.625, 5.642], [1.774, 3.389, 8.175], [0.642, 6.168, 11.216], [5.662, 4.224, 6.706], [9.997, 0.209, 15.221], [3.788, 7.325, 8.474], [7.772, 9.775, 10.162], [4.686, 4.491, 22.724], [8.186, 9.744, 22.742], [6.435, 1.827, 21.627], [8.186, 0.712, 21.349], [8.479, 7.652, 17.465], [3.706, 8.034, 14.729], [6.437, 8.449, 23.111], [4.687, 3.238, 21.139], [8.189, 8.493, 21.156], [7.692, 5.225, 18.492], [6.048, 1.598, 12.626], [6.433, 5.639, 23.156], [6.432, 0.393, 23.163], [4.77, 3.192, 16.97], [6.617, 7.103, 19.469], [6.344, 0.506, 16.45], [4.599, 9.329, 18.963], [9.746, 6.225, 17.896], [5.294, 5.277, 18.673], [4.686, 0.711, 21.342], [2.038, 6.867, 15.27], [1.265, 3.136, 18.988], [4.685, 9.746, 22.738], [1.185, 0.712, 21.342], [1.185, 4.493, 22.729], [8.314, 3.35, 19.041], [4.688, 8.491, 21.155], [4.226, 3.609, 15.145], [8.184, 4.491, 22.727], [1.014, 5.916, 13.879], [2.935, 0.395, 23.16], [7.476, 0.996, 14.487], [3.598, 10.307, 13.847], [3.333, 5.468, 15.864], [2.937, 7.081, 21.636], [9.932, 3.199, 23.102], [6.491, 2.494, 19.34], [0.969, 2.026, 17.411], [3.522, 6.192, 17.988], [1.22, 8.662, 19.036], [9.938, 8.452, 23.112], [9.296, 1.802, 14.018], [2.796, 4.394, 18.614], [2.675, 9.867, 19.199], [8.186, 5.967, 21.344], [9.935, 1.83, 21.631], [0.602, 9.441, 17.047], [9.937, 7.082, 21.637], [2.937, 5.64, 23.157], [2.849, 2.621, 14.166], [8.624, 2.808, 17.004], [10.036, 7.291, 19.536], [2.984, 2.067, 19.532], [2.937, 3.2, 23.094], [1.181, 3.239, 21.145], [9.937, 0.395, 23.163], [2.936, 1.828, 21.625], [8.185, 3.24, 21.142], [8.044, 10.572, 17.467], [9.935, 5.64, 23.157], [1.187, 5.964, 21.343], [1.316, 6.808, 17.181], [1.186, 8.49, 21.155], [8.14, 8.866, 19.029], [1.186, 9.746, 22.738], [6.436, 7.082, 21.635], [6.434, 3.197, 23.096], [4.567, 3.143, 18.91], [2.696, 7.164, 19.504], [9.827, 1.992, 19.439], [4.687, 5.964, 21.338], [2.936, 8.452, 23.109], [9.998, 0.721, 17.654], [6.312, 1.508, 13.982], [9.315, 5.022, 16.201], [9.989, 9.882, 19.213], [6.107, 9.394, 15.407], [7.097, 6.7, 14.596], [8.32, 3.552, 14.728], [3.073, 9.23, 14.412], [5.423, 1.841, 14.949], [10.07, 7.827, 15.09], [5.185, 10.181, 10.385], [5.229, 4.43, 13.661], [6.532, 5.9, 18.85], [8.989, 5.714, 12.589], [6.475, 9.742, 19.463], [5.944, 8.18, 13.942], [4.465, 7.882, 17.621], [9.73, 9.767, 12.264], [3.84, 0.051, 11.78], [4.879, 0.349, 17.667], [8.75, 3.749, 15.997], [8.928, 6.161, 14.476]]}, "run_times": ["melt and quench of 2 cells with the learned potential PET-MAD, 64 runs (166 atoms): 2,030 to 6,661 s each on 4 vCPUs (AMD EPYC, Intel Xeon).", "r²SCAN relaxation, 127 runs (166 atoms): 93 to 760 s each on 16 vCPUs (AMD EPYC, Intel Xeon).", "HSE06 single point, 4 runs (166 atoms): 392 to 608 s each on 16 vCPUs (AMD EPYC)."]}